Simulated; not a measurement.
{"formula": "NaSbO3", "space_group": "R-3", "property": "effective masses", "method": {"name": "r²SCAN without spin–orbit coupling or phonons, as the bare bands' conductivity masses, averaged over each edge's carriers at 300 K", "program": "The DFT code and BoltzTraP2 26.3.1", "known_error": "We have no test on bands as narrow as its holes', whose masses depend strongly on the functional, and whose real carriers often hop as small polarons, while in our tests the electrons' masses of 12 semiconductors were 8% off HSE06's."}, "notes": ["A carrier's mass is the harmonic mean over directions.", "The distance to the next band is the least at one k-point, among the states within 0.1 eV of the edge.", "Coordinates of k are in the reciprocal axes of the conventional cell.", "The remaining notes are on the crystal's structure and ground state.", "The gap in r²SCAN is typically 20 to 30% too narrow, by our tests."], "caution": "The crystal's structure or ground state is in some doubt; see the notes after the results.", "values": {"electron_mass_mₑ": 0.42, "electron_masses_by_direction_mₑ": {"in the ab plane": 0.37, "along c": 0.57}, "electron_density_of_states_mass_mₑ": 0.42, "effective_density_of_conduction_states_at_300_K_per_cm3": 6.8e+18, "conduction_bottom_at": "Γ", "distance_to_the_next_conduction_band_eV": 3.19, "hole_mass_mₑ": 9.9, "hole_masses_by_direction_mₑ": {"in the ab plane": 9.2, "along c": 12}, "hole_density_of_states_mass_mₑ": 21, "effective_density_of_valence_states_at_300_K_per_cm3": 2.4e+21, "valence_top_at": "near k = (0.51, −0.33, 0.41)", "distance_to_the_next_valence_band_eV": 0.0}, "structure": {"cell": {"a": 5.313, "c": 15.901}, "sites": [["Na", "6c", 0, 0, 0.1396], ["Sb", "6c", 0, 0, 0.3393], ["O", "18f", 0.0102, 0.3881, 0.9295]], "relaxed_in": "r²SCAN", "starting_structure": "a measured one from the Crystallography Open Database"}, "ground_state": {"method": "r²SCAN", "program": "dft", "energy_above_hull_meV_per_atom": 0, "magnetic_order": "none"}, "notes_on_the_results": {"notes": ["The remaining notes are on the crystal's structure and ground state.", "Learned potentials relaxed some other structures of this formula and put them higher, and DFT didn't calculate them, so one may still be lower."]}, "run_times": {"this_property": ["r²SCAN single point with band energies, 2 runs (10 atoms, 81 k-points): 3 s (bands at 1 k-point) and 6 s (bands at 74 k-points) on 4 vCPUs (AMD EPYC).", "r²SCAN single point with band energies, 4 runs (10 atoms, 81 k-points): from 5 s (bands at 320 k-points) to 8 s (bands at 307 k-points) on 16 vCPUs (AMD EPYC), summing to 25 s.", "BoltzTraP2, band interpolation and Boltzmann transport (10 atoms, 7 bands, 526 irreducible k-points): 9 s on 4 vCPUs (Intel Xeon).", "Together these used 7.9 vCPU-minutes."]}}